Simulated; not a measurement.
{"subject": "A step of wet etching: the Si–Cl bond of SiCl(OH)₂–Cl, attacked in water by water, helped by HF, with 3 further water molecules", "context": "The molecule can be a dissolved product of etching. The etchant is met in dilute HF. Clusters and etchants are crossed systematically, so this needn't be a workable etch, and one step's rate isn't a film's etch rate.", "cluster_smiles": "O[Si:1](O)(Cl)[Cl:2]", "etchant_smiles": "[OH2:3].F", "numbered_atoms": "1 is the centre, 2 leaves it, and 3 or an atom like it attacks. Protons on N, O, S and halogens are free to move, so the names are of the starting forms.", "total_charge": 0, "method": {"search": "A learned potential (OrbMol-v2), with a correction for the solvent that we fitted to DFT, searched at random for the complexes, intermediates and saddles, with protons passing directly or by way of the other molecules. It kept only paths on which the named etchant breaks the named bond, though a water may bind the centre too, and which leave the cluster's other bonds whole. So an attack by another of the molecules, on another bond or on a capping group may be faster. Most of that search ran on a quicker network that we taught to copy the potential, which then refined the lowest. All structures are closed shells, so no path by way of radicals, or of the solid's own electrons and holes, was searched.", "structures_and_vibrations": "B3LYP-D4 in PySCF, in a C-PCM continuum of water with SMD's radii (but at least 2 Å for metals), then converged the lowest candidates, followed each saddle downhill to both its ends by relaxations in short steps, and gave the vibrations, by differences of its forces. Its basis is def2-SVP on H to F, and def2-TZVP on heavier atoms without the main groups' f functions, with diffuse functions on N, chalcogens and halogens. Every structure, vibration and energy here is from DFT or beyond. ", "energies": "Final energies are single points by PySCF, in the def2-TZVPD basis with density fitting, in SMD's continuum of water at 25 °C, with SMD18's radii for Br and I and at least 2 Å for each metal. Elements past Kr have def2's scalar-relativistic core potentials, and there is no other relativity, no spin–orbit coupling and no counterpoise correction. The second continuum is C-PCM, with 1.2 times the van der Waals radii (1.32 Å for H, and at least 2.4 Å for metals) and no surface tensions. The values in a vacuum are on the same structures. There most ions with two or more negative charges don't bind their last electrons, which only the basis holds in. CCSD(T) is a composite estimate of its basis limit in a vacuum, with ωB97M-V's solvation energy added: Hartree–Fock in quadruple zeta, MP2's correlation extrapolated from triple and quadruple zeta (both by PySCF), and Psi4's DLPNO-CCSD(T) less its local MP2 in triple zeta, with its normal cut-offs, but for a tight one on pairs and looser ones on triples. The bases are jun-cc-pV(n+d)Z for H, B to F and Al to Cl, cc-pwCVnZ for the d block, and aug-cc-pwCVnZ less its highest diffuse shell for the heavier p block, with core potentials from Cu on. The d block's outer cores and the heavier p block's d shells are correlated, and other cores are frozen. On 14 small reactions of ours, the local approximation was 0.014 eV (0.6% of their mean size) from canonical CCSD(T) on average, and at most 0.04 eV (3%), and bound every complex a little too weakly.", "charges_and_bond_orders": "Charges, Wiberg's bond orders (both in intrinsic atomic orbitals) and frontier levels are ωB97M-V's in SMD. Atoms are numbered by their lines in that point's own structure, and angles are in degrees.", "free_energies": "A free energy adds to each method's energy the zero-point and thermal terms of a rigid rotor and harmonic oscillator, with Grimme's free-rotor entropy for soft modes, at 1 mol/L. Each state is the lowest arrangement that was found for it, with no symmetry number or entropy of conformers, so values are for one bond. Changes of conformer and of hydrogen bonds, the moves of protons away from an intermediate's centre or within the reactants' and products' complexes, and a metal's uptake of water are all taken to be fast.", "barriers_and_rates": "The barrier is the largest rise in free energy along the path, from the separate reactants, their complex, or any intermediate that is reached before that rise's top. B3LYP-D4, with estimated thermal terms, judges which minima off the path are so reached. But where such a minimum seemed deep enough to raise the barrier, and its way in lay within about 30 kJ/mol of that top, ωB97M-V at 25 °C settles it for all methods. Every method's barrier is along the path that is lowest by ωB97M-V, which needn't be its own lowest. Rates are Eyring's, with no tunnelling or recrossing. The continuum is that of pure water at 25 °C at every temperature, which is a rough stand-in for a hot or concentrated bath, and its own entropy is counted in the energy. Bringing molecules together costs a gas's entropy here, so a barrier from the separate reactants probably grows too fast with temperature, by roughly 15 kJ/mol in 100 K, and these rates give no reliable activation energy."}, "known_errors": "These calculations missed their check against measurements, in every method. On 31 measured rates of molecules in water, ωB97M-V's barriers are 13 kJ/mol (17%) off on average, which is over a hundredfold in rate. It orders 49 of 53 clearly different pairs of molecules' rates rightly, but its differences are about as far off as the measured ones are large. Against 19 etch rates of Si, Ge and their compounds, each taken as one site's barrier, it's 27 kJ/mol (30%) off, and orders only 16 of 21 clear pairs rightly, so it doesn't predict selectivities. Its 22 activation energies are 30 kJ/mol (51%) too low on average. No molecule tested an oxidation, fluoride's attack on Si, or any bond of Si or Ge but Si–O, and nothing tested HfO₂, ZrO₂, a low-k film or any III–V compound but AlN. Water's own path also runs in such a bath, so a barrier above water's doesn't mean that this etchant slows the step. In our own tests, three new searches in place of the one, with an earlier and less thorough way of following them up, moved 102 barriers by 4 kJ/mol (6%) on average, 13 of them by over 10, and by at most 26. Converging and vibrating the structures again in a triple-zeta basis on every atom moved 21 smaller cases' barriers by 1.2 kJ/mol (1.4%) on average, and by at most 4. The forces leave out the grid's response. Adding it, on a finer grid, moved 34 structures' free energies by 0.3 kJ/mol on average (0.4% of a typical barrier), and by at most 3.", "separate_reactants": {"about": "The zero of every level is the cluster alone at 1 mol/L, and the etchant together with its waters at 1 mol/L, each in the continuum.", "cluster": {"centre": "Si2", "centre's_charge": 1.62, "centre's_neighbours": [{"atoms": "Si2–Cl5", "group": "Cl, which leaves", "length_ang": 2.059, "bond_order": 0.86, "charge": -0.35, "hydrogen_bonds_accepted": 0}, {"atoms": "Si2–O1", "group": "OH", "length_ang": 1.615, "bond_order": 0.78, "charge": -0.9, "hydrogen_bonds_accepted": 0, "angle_from_the_leaving_atom": 111}, {"atoms": "Si2–O3", "group": "OH", "length_ang": 1.616, "bond_order": 0.78, "charge": -0.9, "hydrogen_bonds_accepted": 0, "angle_from_the_leaving_atom": 111}, {"atoms": "Si2–Cl4", "group": "Cl", "length_ang": 2.059, "bond_order": 0.86, "charge": -0.35, "hydrogen_bonds_accepted": 0, "angle_from_the_leaving_atom": 107}], "highest_filled_eV": -11.418, "lowest_empty_eV": 0.507}, "etchant_with_its_waters": {"molecules": "HF + 4 H₂O", "highest_filled_eV": -11.544, "imaginary_modes_counted_as_real_per_cm": ["13i"]}}, "mechanism": "associative: the centre takes a new group, and the bond breaks afterwards", "lowest_path_found": [{"point": "the reactants' complex", "molecules": "SiH₂O₂Cl₂ + HF + 4 H₂O", "free_energy_at_25_C_kJ_per_mol": {"ωB97M-V": 14.5, "PBE0-D3(BJ)": 9.2, "r²SCAN-D4": 8.0, "LC-ωPBE-D3(BJ)": 14.3, "CCSD(T)": 17.0, "ωB97M-V in C-PCM": 16.0}, "energy_without_thermal_terms_by_ωB97M-V_kJ_per_mol": -42.5, "centre": "Si2", "centre's_charge": 1.6, "centre's_neighbours": [{"atoms": "Si2–Cl5", "group": "Cl, which leaves", "length_ang": 2.062, "bond_order": 0.85, "charge": -0.36, "hydrogen_bonds_accepted": 0}, {"atoms": "Si2–O1", "group": "OH", "length_ang": 1.611, "bond_order": 0.8, "charge": -0.92, "hydrogen_bonds_accepted": 0, "angle_from_the_leaving_atom": 106}, {"atoms": "Si2–O3", "group": "OH", "length_ang": 1.614, "bond_order": 0.78, "charge": -0.91, "hydrogen_bonds_accepted": 1, "angle_from_the_leaving_atom": 111}, {"atoms": "Si2–Cl4", "group": "Cl", "length_ang": 2.064, "bond_order": 0.85, "charge": -0.36, "hydrogen_bonds_accepted": 0, "angle_from_the_leaving_atom": 108}]}, {"point": "saddle 1", "what": "Between the two ends of its descents, Si2–O6 forms.", "unstable_mode_per_cm": "135i", "that_mode_mostly_changes": ["Si2–O6"], "free_energy_at_25_C_kJ_per_mol": {"ωB97M-V": 44.8, "PBE0-D3(BJ)": 50.5, "r²SCAN-D4": 46.5, "LC-ωPBE-D3(BJ)": 51.4, "CCSD(T)": 50.0, "ωB97M-V in C-PCM": 47.7}, "energy_without_thermal_terms_by_ωB97M-V_kJ_per_mol": -22.1, "centre": "Si2", "centre's_charge": 1.59, "centre's_neighbours": [{"atoms": "Si2–Cl5", "group": "Cl, which leaves", "length_ang": 2.093, "bond_order": 0.8, "charge": -0.39, "hydrogen_bonds_accepted": 0}, {"atoms": "Si2–O1", "group": "OH", "length_ang": 1.623, "bond_order": 0.79, "charge": -0.92, "hydrogen_bonds_accepted": 0, "angle_from_the_leaving_atom": 116}, {"atoms": "Si2–O3", "group": "OH", "length_ang": 1.641, "bond_order": 0.75, "charge": -0.9, "hydrogen_bonds_accepted": 0, "angle_from_the_leaving_atom": 117}, {"atoms": "Si2–Cl4", "group": "Cl", "length_ang": 2.152, "bond_order": 0.72, "charge": -0.45, "hydrogen_bonds_accepted": 0, "angle_from_the_leaving_atom": 98}, {"atoms": "Si2–O6", "group": "OH₂", "length_ang": 2.227, "bond_order": 0.24, "charge": -0.74, "hydrogen_bonds_accepted": 0, "angle_from_the_leaving_atom": 83}]}, {"point": "intermediate 1", "what": "an adduct", "molecules": "SiH₄O₃Cl₂ + HF + 3 H₂O", "free_energy_at_25_C_kJ_per_mol": {"ωB97M-V": 27.8, "PBE0-D3(BJ)": 28.5, "r²SCAN-D4": 23.8, "LC-ωPBE-D3(BJ)": 31.0, "CCSD(T)": 33.5, "ωB97M-V in C-PCM": 30.5}, "energy_without_thermal_terms_by_ωB97M-V_kJ_per_mol": -41.0, "centre": "Si2", "centre's_charge": 1.62, "centre's_neighbours": [{"atoms": "Si2–Cl5", "group": "Cl, which leaves", "length_ang": 2.309, "bond_order": 0.58, "charge": -0.55, "hydrogen_bonds_accepted": 0}, {"atoms": "Si2–O1", "group": "OH", "length_ang": 1.661, "bond_order": 0.7, "charge": -0.87, "hydrogen_bonds_accepted": 1, "angle_from_the_leaving_atom": 90}, {"atoms": "Si2–O3", "group": "OH", "length_ang": 1.648, "bond_order": 0.74, "charge": -0.9, "hydrogen_bonds_accepted": 0, "angle_from_the_leaving_atom": 91}, {"atoms": "Si2–Cl4", "group": "Cl", "length_ang": 2.105, "bond_order": 0.8, "charge": -0.39, "hydrogen_bonds_accepted": 0, "angle_from_the_leaving_atom": 92}, {"atoms": "Si2–O9", "group": "OH₂", "length_ang": 1.816, "bond_order": 0.45, "charge": -0.72, "hydrogen_bonds_accepted": 0, "angle_from_the_leaving_atom": 178}]}, {"point": "saddle 2", "what": "Between the two ends of its descents, Si2–Cl5 breaks, H15 moves from F7 to O6, H16 moves from O8 to F7 and H18 moves from O9 to O8.", "unstable_mode_per_cm": "160i", "that_mode_mostly_changes": ["Si2–Cl5", "O8–H18"], "free_energy_at_25_C_kJ_per_mol": {"ωB97M-V": 35.9, "PBE0-D3(BJ)": 35.8, "r²SCAN-D4": 29.3, "LC-ωPBE-D3(BJ)": 41.7, "CCSD(T)": 45.4, "ωB97M-V in C-PCM": 37.1}, "energy_without_thermal_terms_by_ωB97M-V_kJ_per_mol": -28.0, "centre": "Si2", "centre's_charge": 1.7, "centre's_neighbours": [{"atoms": "Si2–Cl5", "group": "Cl, which leaves", "length_ang": 2.718, "bond_order": 0.29, "charge": -0.73, "hydrogen_bonds_accepted": 0}, {"atoms": "Si2–O1", "group": "OH", "length_ang": 1.641, "bond_order": 0.74, "charge": -0.87, "hydrogen_bonds_accepted": 1, "angle_from_the_leaving_atom": 81}, {"atoms": "Si2–O3", "group": "OH", "length_ang": 1.628, "bond_order": 0.78, "charge": -0.89, "hydrogen_bonds_accepted": 0, "angle_from_the_leaving_atom": 82}, {"atoms": "Si2–Cl4", "group": "Cl", "length_ang": 2.067, "bond_order": 0.85, "charge": -0.36, "hydrogen_bonds_accepted": 0, "angle_from_the_leaving_atom": 88}, {"atoms": "Si2–O9", "group": "OH₂", "length_ang": 1.729, "bond_order": 0.54, "charge": -0.74, "hydrogen_bonds_accepted": 0, "angle_from_the_leaving_atom": 174}], "other_changing_bonds": [{"atoms": "O6–H15", "length_ang": 1.34, "bond_order": 0.31}, {"atoms": "F7–H15", "length_ang": 1.05, "bond_order": 0.51}, {"atoms": "O8–H18", "length_ang": 1.369, "bond_order": 0.28}, {"atoms": "O9–H18", "length_ang": 1.09, "bond_order": 0.54}]}, {"point": "the products' complex", "molecules": "SiH₃O₃Cl + Cl⁻ + HF + H₃O⁺ + 2 H₂O", "free_energy_at_25_C_kJ_per_mol": {"ωB97M-V": -13.8, "PBE0-D3(BJ)": -19.9, "r²SCAN-D4": -24.5, "LC-ωPBE-D3(BJ)": -9.6, "CCSD(T)": -8.1, "ωB97M-V in C-PCM": -7.2}, "energy_without_thermal_terms_by_ωB97M-V_kJ_per_mol": -79.7, "centre": "Si2", "centre's_charge": 1.79, "centre's_neighbours": [{"atoms": "Si2–Cl5", "group": "Cl, which leaves", "length_ang": 4.047, "bond_order": 0, "charge": -0.71, "hydrogen_bonds_accepted": 3}, {"atoms": "Si2–O1", "group": "OH", "length_ang": 1.651, "bond_order": 0.69, "charge": -0.87, "hydrogen_bonds_accepted": 1}, {"atoms": "Si2–O3", "group": "OH", "length_ang": 1.615, "bond_order": 0.79, "charge": -0.92, "hydrogen_bonds_accepted": 0}, {"atoms": "Si2–Cl4", "group": "Cl", "length_ang": 2.059, "bond_order": 0.87, "charge": -0.36, "hydrogen_bonds_accepted": 0}, {"atoms": "Si2–O6", "group": "OH", "length_ang": 1.619, "bond_order": 0.79, "charge": -0.92, "hydrogen_bonds_accepted": 0}]}], "barrier": {"at_25_C_kJ_per_mol": {"ωB97M-V": 44.8, "PBE0-D3(BJ)": 50.5, "r²SCAN-D4": 46.5, "LC-ωPBE-D3(BJ)": 51.4, "CCSD(T)": 50.0, "ωB97M-V in C-PCM": 47.7}, "range_over_the_methods_kJ_per_mol": 6.6, "that_range_as_percent_of_ωB97M-V's_barrier": 15, "by_ωB97M-V_it_runs": "from the separate reactants to saddle 1", "its_parts_by_ωB97M-V_kJ_per_mol": {"energy_in_a_vacuum": 29.1, "the_continuum": -51.1, "zero_point_energy": 11.5, "thermal_enthalpy": -1.4, "minus_T_times_entropy": 56.7}, "the_same_rise_by_the_structures'_B3LYP-D4_kJ_per_mol": 53.1}, "rates": [{"celsius": 25, "barrier_by_ωB97M-V_kJ_per_mol": 44.8, "log10_of_the_rate_per_second_with_1_mol_per_L_of_etchant": {"ωB97M-V": 5.0, "PBE0-D3(BJ)": 3.9, "r²SCAN-D4": 4.6, "LC-ωPBE-D3(BJ)": 3.8, "CCSD(T)": 4.0, "ωB97M-V in C-PCM": 4.4}, "log10_of_the_dilute_rate_constant_from_the_separate_reactants_by_ωB97M-V_L_per_mol_s": 5.0}, {"celsius": 80, "barrier_by_ωB97M-V_kJ_per_mol": 55.7, "log10_of_the_rate_per_second_with_1_mol_per_L_of_etchant": {"ωB97M-V": 4.6, "PBE0-D3(BJ)": 3.8, "r²SCAN-D4": 4.4, "LC-ωPBE-D3(BJ)": 3.7, "CCSD(T)": 3.9, "ωB97M-V in C-PCM": 4.2}}], "net_reaction": {"about": "That bond's reaction with the neutral reagent, between separate molecules in the continuum with no explicit water, each at 1 mol/L but for water, which is pure. Against eight measured equilibria, ωB97M-V's net reactions are 28 kJ/mol (109%) too favourable for the four in which HF replaces a borate's OH, and 6 (47%) off on average for the rest.", "smiles": "O + O[Si](O)(Cl)Cl >> Cl + O[Si](O)(O)Cl", "free_energy_at_25_C_kJ_per_mol": {"ωB97M-V": -17.5, "PBE0-D3(BJ)": -12.1, "r²SCAN-D4": -17.0, "LC-ωPBE-D3(BJ)": -15.7, "CCSD(T)": -17.0, "ωB97M-V in C-PCM": -23.8}, "energy_without_thermal_terms_by_ωB97M-V_kJ_per_mol": -4.0}, "other_saddles_or_held_points": {"about": "These are the structures' own B3LYP-D4 energies, with no thermal terms, above the reactants' complex. None is on the paths above.", "list": [{"between": ["the products' complex", "an adduct"], "is_a_saddle": true, "energy_kJ_per_mol": 26.6, "changing_bonds_ang": ["Si–Cl 2.66"]}, {"between": ["the reactants' complex", "an adduct"], "is_a_saddle": true, "energy_kJ_per_mol": 38.9, "changing_bonds_ang": ["Si–F 2.30"]}, {"between": ["the reactants' complex", "an adduct"], "is_a_saddle": true, "energy_kJ_per_mol": 59.9, "changing_bonds_ang": ["Si–O 1.86", "O–H 1.12", "F–H 1.51", "F–H 1.12", "O–H 1.32", "O–H 1.24"]}, {"between": ["the reactants' complex", "the products' complex"], "is_a_saddle": true, "energy_kJ_per_mol": 63.0, "changing_bonds_ang": ["Si–O 2.45", "O–H 1.30", "F–H 1.07"]}]}, "starts_in_the_search": 9379, "series": ["Si–Cl, with OH or Cl on the centre, in which what changes is the number of Cl groups on the centre", "SiCl(OH)₂–Cl with each etchant"], "structures_ang": {"the separate cluster": ["O -0.003 -1.435 -0.585", "Si -0.034 0.026 0.104", "O 0.515 1.027 -1.039", "Cl 1.144 0.091 1.791", "Cl -1.937 0.537 0.700", "H -0.291 -2.225 -0.101", "H 0.605 1.978 -0.870"], "the reactants' complex": ["O 0.246 -0.632 -2.197", "Si -1.052 0.305 -2.022", "O -1.681 0.372 -0.537", "Cl -0.635 2.261 -2.534", "Cl -2.440 -0.418 -3.366", "O -1.907 -1.827 0.800", "F 0.366 -1.843 2.238", "O 2.476 -0.090 -0.830", "O 1.456 0.200 1.712", "O -0.552 1.963 1.455", "H 1.087 -0.430 -1.698", "H -1.805 -0.490 -0.007", "H -1.109 -1.881 1.377", "H -2.666 -1.832 1.404", "H 0.860 -0.928 1.999", "H 3.134 -0.802 -0.894", "H 2.927 0.703 -1.163", "H 1.862 0.119 0.814", "H -0.293 2.827 1.098", "H -1.029 1.515 0.721", "H 0.755 0.907 1.629"], "saddle 1": ["O -0.491 1.398 -1.167", "Si -1.861 0.556 -1.383", "O -3.147 0.647 -0.368", "Cl -2.722 1.866 -2.856", "Cl -1.704 -1.158 -2.575", "O -1.127 -0.820 0.206", "F -0.572 0.434 2.554", "O 1.874 0.383 -0.344", "O 1.659 1.243 2.181", "O 1.156 -2.247 -0.407", "H 0.334 0.978 -0.812", "H -3.128 0.055 0.399", "H -0.348 -1.384 -0.014", "H -0.909 -0.375 1.057", "H 0.379 0.811 2.420", "H 1.784 -0.598 -0.403", "H 2.612 0.629 -0.922", "H 1.848 0.972 1.240", "H 1.697 2.214 2.191", "H 1.167 -2.729 -1.250", "H 1.499 -2.872 0.252"], "intermediate 1": ["O -0.068 -0.941 1.416", "Si -1.000 0.419 1.613", "O -2.561 0.525 1.095", "Cl -0.053 2.087 2.481", "Cl -1.697 -0.339 3.680", "O 1.856 -1.305 -0.475", "F 0.679 -1.973 -2.443", "O -1.368 -0.239 -2.087", "O -0.507 1.010 -0.033", "O 2.045 1.454 -0.596", "H -0.065 -1.556 2.167", "H -3.226 0.241 1.740", "H 1.174 -1.257 0.242", "H 2.118 -0.364 -0.597", "H 1.213 -1.690 -1.585", "H -2.191 -0.719 -1.901", "H -0.697 -0.931 -2.289", "H -0.879 0.500 -0.849", "H 0.455 1.224 -0.216", "H 2.574 1.925 0.069", "H 2.197 1.927 -1.431"], "saddle 2": ["O 0.003 -0.944 1.523", "Si -0.916 0.415 1.550", "O -2.523 0.411 1.290", "Cl -0.107 1.996 2.610", "Cl -1.688 -0.665 3.922", "O 1.806 -1.393 -0.506", "F 0.449 -2.006 -2.374", "O -1.461 -0.172 -1.997", "O -0.517 0.974 -0.037", "O 1.968 1.388 -0.681", "H -0.060 -1.477 2.336", "H -3.032 0.068 2.045", "H 1.198 -1.358 0.272", "H 2.057 -0.451 -0.641", "H 1.059 -1.751 -1.559", "H -0.801 -0.863 -2.250", "H -1.537 0.425 -2.760", "H -0.953 0.487 -0.910", "H 0.444 1.204 -0.262", "H 2.513 1.873 -0.039", "H 2.098 1.841 -1.531"], "the products' complex": ["O 0.684 -2.102 0.158", "Si -0.737 -1.982 0.991", "O -0.505 -0.877 2.146", "Cl -1.098 -3.786 1.916", "Cl -2.122 1.076 -1.269", "O -2.000 -1.719 0.012", "F 1.699 2.011 0.937", "O -0.672 1.739 1.347", "O 0.611 0.624 -2.661", "O 2.037 -0.002 -0.711", "H 0.760 -2.760 -0.554", "H -0.606 0.085 1.942", "H -1.188 1.663 0.497", "H -2.075 -0.840 -0.448", "H 1.977 0.742 -0.050", "H 0.701 1.953 1.119", "H -1.106 2.423 1.884", "H -0.286 0.818 -2.283", "H 0.895 1.443 -3.099", "H 1.462 0.289 -1.555", "H 1.570 -0.800 -0.317"]}, "run_times": ["search by a learned potential (OrbMol-v2) plus a model of solvation, 2 runs (14 to 21 atoms): 386 to 1,080 s each on 16 vCPUs (AMD EPYC).", "convergence of saddles, with the descents to their ends, by B3LYP-D4 in C-PCM water, in PySCF, 6 runs (21 atoms): 329 to 822 s each on 8 vCPUs (AMD EPYC).", "relaxation of the lowest candidates by B3LYP-D4 in C-PCM water, in PySCF, 4 runs (21 atoms): 99 to 445 s each on 8 vCPUs (AMD EPYC).", "vibrations by B3LYP-D4 in C-PCM water, in PySCF, 5 runs (21 atoms): 395 to 823 s each on 16 vCPUs (AMD EPYC, Intel Xeon).", "def2-TZVPD single points in PySCF, in four functionals in SMD water, and in ωB97M-V also in C-PCM and a vacuum, 13 runs (2 to 21 atoms): 9 to 692 s each on 4 vCPUs (AMD EPYC, Intel Xeon).", "search by a learned potential (OrbMol-v2) plus a model of solvation, 4 runs (2 to 8 atoms): 9 to 157 s each on 4 vCPUs (AMD EPYC, Intel Xeon).", "relaxation of the lowest candidates by B3LYP-D4 in C-PCM water, in PySCF, 5 runs (2 to 14 atoms): 16 to 144 s each on 4 vCPUs (AMD EPYC).", "vibrations by B3LYP-D4 in C-PCM water, in PySCF, 5 runs (2 to 14 atoms): 7 to 233 s each on 4 vCPUs (AMD EPYC)."]}